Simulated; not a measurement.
{"material": "amorphous Al₅₂Si₄₈ oxide", "family": "silicate glasses and oxynitrides", "design": {"base": "Al", "second": "Si", "second_percent": 48, "third": null, "third_percent": 0, "fourth": null, "fourth_percent": 0, "nitrogen": 0}, "nominal_atomic_percent": {"Al": 18.98, "O": 63.5, "Si": 17.52}, "method": "One cell of this glass, which learned potentials quenched from the melt and DFT then relaxed. One cell's values scatter about the glass's. Springs kept the hot anions from pairing. So fast a quench leaves more disorder than a real glass has, and the composition may really crystallise or unmix. VASP then calculated the cells in r²SCAN+rVV10 at one k-point, without spin. A cell counts as relaxed if no force is over 0.15 eV/Å. A learned potential proposes how the ions follow a strain or a field, and directions in which it slides are pinned. That can leave one cell's modulus a fifth too high. The moduli are Voigt's averages, an upper bound. Neighbours are counted within 1.32 times the cation's usual distance to its three nearest anions, and their means are over the cations. The mean bond length averages each kind of bond's median. The formation energy is from the elements' crystals and molecules, whose runs had their own cutoff and k-meshes, with no correction. The electrons' responses are plain r²SCAN's. The spectrum is of independent electrons on a finer mesh, with the empty bands raised by HSE06's shift. Tauc's line is fitted where α is 30,000 to 200,000 per cm, and no gap is given where it ends well below the cells' lowest transitions. The index is at 633 nm, from ε∞ in a finite field, with that spectrum's dispersion.", "check_against_measurements": {"summary": "Against measurements on dense films and bulk glasses of oxides and oxynitrides, this method's mean error, and its root-mean-square error in a change, were: density 1% low and 5% (45 cases); Young's modulus 18% low and 21% (29 cases); index 1% high and 3% (34 cases); dielectric constant κ 3% low and 37% (76 cases); Tauc gap 13% low and 23% (31 cases, and 1 with no value). Over amorphous materials of all sorts, they were 1% high and 2% for 50 bond lengths, and 1% high and 13% for 53 coordination numbers. No formation energy or thermal conductivity was compared.", "properties": {"density": {"bar": "met", "least_change_taken_as_resolved": "12%"}, "Young's modulus": {"bar": "missed, with an error in a change of 21% (23% among films), against a bar of 11% and 64% for predicting no change", "least_change_taken_as_resolved": "26%"}, "refractive index": {"bar": "missed, with an error in a change of 4.1% among films, against a bar of 3.5% and 19% for predicting no change", "least_change_taken_as_resolved": "7%"}, "dielectric constant κ": {"bar": "missed, with an error in a change of 37% (45% among films), against a bar of 15% and 90% for predicting no change", "least_change_taken_as_resolved": "45%"}, "Tauc gap": {"bar": "missed, with an error in a change of 23%, against a bar of 9% and 39% for predicting no change", "least_change_taken_as_resolved": "26%"}, "mean bond length": {"bar": "missed, with an error in a change of 2.7% among films, against a bar of 2% and 22% for predicting no change", "least_change_taken_as_resolved": "4%"}, "mean coordination number": {"bar": "missed, with an error in a change of 13% (15% among films), against a bar of 10% and 69% for predicting no change", "least_change_taken_as_resolved": "17%"}}}, "atoms_in_the_cell": {"Al": 20, "O": 66, "Si": 18}, "density_g_per_cm3": 2.637, "youngs_modulus_gpa": 102.748, "mean_coordination": 4.184, "mean_bond_length_angstrom": 1.714, "formation_energy_ev_per_atom": -3.052, "static_dielectric_constant": 6.214, "refractive_index": 1.565, "tauc_gap_ev": 6.325, "bulk_modulus_gpa": 72.62, "shear_modulus_gpa": 40.638, "electronic_dielectric_constant": 2.418, "hse06_gap_between_levels_at_gamma_ev": 5.872, "failures": [], "structure_from_the_learned_potential": {"cubic_cell_side_angstrom": 11.013, "positions_angstrom": {"Al": [[9.636, 9.704, 2.14], [4.699, 2.032, 7.861], [4.182, 3.903, 1.511], [10.354, 7.43, 6.314], [5.451, 5.03, 3.682], [5.084, 1.515, 10.794], [6.754, 3.002, 1.529], [8.772, 5.496, 10.984], [5.438, 0.01, 5.69], [2.648, 1.267, 1.525], [7.416, 8.836, 6.772], [2.52, 2.965, 9.878], [3.263, 9.58, 3.521], [1.612, 9.836, 1.605], [4.902, 8.449, 7.701], [7.388, 2.511, 4.767], [0.908, 9.253, 7.48], [0.463, 10.245, 4.636], [2.089, 3.377, 6.654], [4.794, 7.205, 2.013]], "O": [[4.083, 0.894, 6.635], [3.14, 10.819, 2.285], [1.194, 4.493, 3.7], [8.375, 9.976, 7.582], [8.891, 7.341, 7.268], [7.899, 6.193, 9.662], [7.529, 5.117, 7.304], [4.951, 5.124, 7.127], [2.554, 9.798, 7.355], [10.185, 2.614, 1.823], [0.844, 2.835, 9.649], [9.636, 4.782, 3.321], [5.788, 9.705, 6.783], [10.848, 9.876, 8.641], [1.514, 0.277, 5.566], [0.313, 5.05, 8.355], [10.721, 6.133, 5.281], [6.065, 2.827, 7.156], [5.255, 8.701, 0.788], [8.647, 8.509, 2.817], [9.574, 6.782, 0.788], [0.793, 7.433, 7.495], [6.489, 1.055, 4.914], [8.046, 4.352, 1.25], [3.836, 7.464, 6.734], [2.871, 2.862, 2.365], [2.764, 2.954, 5.097], [5.533, 3.484, 2.764], [0.032, 8.875, 1.334], [8.994, 0.433, 9.682], [5.245, 1.142, 9.176], [9.547, 3.177, 8.233], [9.532, 0.258, 1.278], [10.937, 9.089, 5.892], [8.868, 2.669, 5.67], [3.224, 1.735, 10.942], [1.201, 6.557, 0.414], [0.435, 2.984, 6.486], [10.325, 10.896, 3.405], [7.926, 2.69, 3.046], [4.189, 5.646, 4.725], [1.485, 9.449, 3.45], [4.467, 5.505, 2.136], [3.796, 6.975, 0.197], [10.059, 0.871, 7.214], [3.904, 10.236, 4.999], [9.991, 4.405, 10.519], [7.465, 1.756, 0.446], [6.331, 9.6, 2.897], [0.844, 1.841, 3.477], [7.419, 8.382, 5.088], [2.501, 6.258, 9.164], [3.711, 8.09, 2.935], [4.38, 8.811, 9.291], [6.342, 6.951, 3.033], [2.932, 4.431, 11.004], [7.524, 10.1, 0.509], [0.983, 0.565, 1.324], [0.286, 6.757, 2.828], [6.527, 7.582, 7.817], [2.565, 9.289, 0.22], [6.527, 4.209, 5.029], [5.312, 0.344, 1.05], [3.123, 2.943, 8.145], [2.36, 5.284, 6.736], [5.351, 3.172, 0.368]], "Si": [[1.472, 6.039, 7.955], [8.354, 0.478, 0.125], [2.9, 10.852, 6.198], [7.206, 8.303, 3.515], [3.893, 5.96, 6.237], [10.799, 1.175, 2.326], [2.55, 6.012, 10.764], [7.74, 6.494, 8.113], [1.894, 3.044, 3.753], [3.913, 8.595, 10.764], [11.002, 7.188, 1.309], [10.981, 5.539, 3.83], [10.648, 3.804, 9.226], [9.073, 3.641, 2.372], [6.115, 10.025, 1.337], [9.548, 10.78, 8.287], [6.288, 4.322, 6.673], [9.954, 2.445, 6.826]]}}, "structure_relaxed_by_dft": {"cubic_cell_side_angstrom": 10.978, "positions_angstrom": {"Al": [[9.595, 9.678, 2.137], [4.701, 2.016, 7.847], [4.164, 3.882, 1.508], [10.321, 7.413, 6.305], [5.447, 5.031, 3.654], [5.08, 1.506, 10.764], [6.735, 2.993, 1.52], [8.725, 5.484, 10.956], [5.415, 0.013, 5.652], [2.65, 1.253, 1.522], [7.395, 8.801, 6.749], [2.511, 2.947, 9.849], [3.239, 9.538, 3.517], [1.601, 9.803, 1.594], [4.882, 8.429, 7.663], [7.366, 2.505, 4.737], [0.907, 9.228, 7.462], [0.442, 10.231, 4.632], [2.1, 3.358, 6.633], [4.756, 7.17, 1.989]], "O": [[4.08, 0.897, 6.619], [3.136, 10.771, 2.279], [1.215, 4.492, 3.69], [8.338, 9.965, 7.538], [8.864, 7.334, 7.266], [7.841, 6.178, 9.645], [7.518, 5.105, 7.273], [4.939, 5.11, 7.11], [2.554, 9.774, 7.351], [10.167, 2.626, 1.796], [0.838, 2.818, 9.612], [9.614, 4.771, 3.319], [5.772, 9.674, 6.742], [10.806, 9.836, 8.626], [1.5, 0.291, 5.562], [0.296, 5.047, 8.339], [10.698, 6.112, 5.284], [6.058, 2.811, 7.132], [5.237, 8.679, 0.791], [8.627, 8.465, 2.813], [9.533, 6.768, 0.782], [0.797, 7.415, 7.47], [6.466, 1.046, 4.858], [8.008, 4.353, 1.253], [3.81, 7.444, 6.706], [2.868, 2.842, 2.357], [2.781, 2.93, 5.083], [5.524, 3.473, 2.756], [0.024, 8.855, 1.326], [8.957, 0.441, 9.639], [5.249, 1.109, 9.152], [9.507, 3.164, 8.203], [9.507, 0.269, 1.269], [10.893, 9.069, 5.88], [8.846, 2.656, 5.637], [3.219, 1.716, 10.905], [1.195, 6.532, 0.415], [0.442, 2.992, 6.457], [10.273, 10.872, 3.399], [7.914, 2.672, 3.025], [4.181, 5.62, 4.704], [1.46, 9.434, 3.445], [4.424, 5.479, 2.126], [3.79, 6.954, 0.202], [10.055, 0.867, 7.183], [3.883, 10.205, 4.986], [9.944, 4.389, 10.497], [7.437, 1.758, 0.432], [6.313, 9.554, 2.908], [0.832, 1.84, 3.473], [7.391, 8.298, 5.081], [2.503, 6.235, 9.132], [3.692, 8.055, 2.93], [4.379, 8.785, 9.257], [6.315, 6.899, 3.012], [2.917, 4.404, 10.972], [7.506, 10.065, 0.52], [0.985, 0.566, 1.317], [0.289, 6.752, 2.825], [6.492, 7.559, 7.786], [2.549, 9.261, 0.209], [6.517, 4.199, 5.004], [5.303, 0.359, 1.077], [3.124, 2.929, 8.126], [2.352, 5.255, 6.713], [5.331, 3.165, 0.358]], "Si": [[1.467, 6.019, 7.929], [8.33, 0.48, 0.118], [2.888, 10.829, 6.189], [7.185, 8.245, 3.506], [3.877, 5.937, 6.213], [10.758, 1.18, 2.311], [2.543, 5.986, 10.732], [7.708, 6.479, 8.093], [1.898, 3.033, 3.745], [3.903, 8.573, 10.727], [10.961, 7.171, 1.304], [10.961, 5.53, 3.827], [10.604, 3.792, 9.202], [9.051, 3.639, 2.36], [6.096, 9.994, 1.352], [9.518, 10.749, 8.254], [6.277, 4.308, 6.648], [9.932, 2.44, 6.796]]}}, "run_times": ["melt and quench on the learned potential PET-MAD-S 1.6 (with VASP's single points, to correct its pressure), 6 runs (96 to 104 atoms): 4,679 to 5,391 s each on 4 vCPUs (AMD EPYC).", "r²SCAN+rVV10 relaxation in VASP, 6 runs (96 to 104 atoms): 183 to 563 s each on 16 vCPUs (AMD EPYC).", "r²SCAN response to a field in VASP, 4 runs (96 to 104 atoms): 742 to 1,303 s each on 16 vCPUs (AMD EPYC).", "r²SCAN+rVV10 force constants in VASP, 4 runs (96 to 104 atoms): 412 to 605 s each on 16 vCPUs (AMD EPYC, Intel Xeon).", "r²SCAN+rVV10 elastic constants in VASP, 6 runs (96 to 104 atoms): 475 to 1,056 s each on 16 vCPUs (AMD EPYC, Intel Xeon).", "HSE06 levels in VASP, 4 runs (96 to 104 atoms): 97 to 135 s each on 16 vCPUs (AMD EPYC).", "r²SCAN optical spectrum in VASP, 4 runs (96 to 104 atoms): 302 to 648 s each on 16 vCPUs (AMD EPYC, Intel Xeon).", "r²SCAN response to a field in VASP (again, by damped steps, as the Born charges had missed their sum rule) (104 atoms): 1,266 s on 16 vCPUs (Intel Xeon)."]}